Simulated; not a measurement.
{"formula": "InNbO4", "space_group": "P2/c", "property": "lattice thermal conductivity", "of": {"temperature_K": 300}, "method": {"name": "the phonons' Boltzmann equation with three-phonon, four-phonon and isotope scattering, and wave-like tunnelling between branches, on forces from r²SCAN", "program": "The DFT code, phono3py 4.13 and FourPhonon 1.3, with our own scripts for the force constants", "known_error": "In our test of r²SCAN near 300 K on 44 crystals that are bonded in three dimensions, it lay typically 13% above single crystals' measured values and 50% above polycrystals', and one in ten was off by a factor of 2."}, "notes": ["The conductivity is a mean over directions, for the perfect lattice as it is at 0 K, whether or not that survives to this temperature.", "The force constants were fitted to the forces in 118 randomly displaced supercells, with Born charges found by perturbation theory with r²SCAN.", "The strongest bonds set the cubic forces' share, which says little of a loosely held atom.", "The carriers' medians are weighted by the heat that each mode carries, and that of the free path needn't be the product of the other two. These medians follow whichever modes still carry the heat, so more scattering can raise them.", "Branches are counted from the lowest at each wavevector.", "The phonons' mesh has 729 wavevectors, and a listed mode's share of the heat is that of all its equivalent wavevectors together. The modes nearest Γ also stand for the longer waves that the mesh misses, so their shares, and those of the lowest frequencies, depend on the mesh.", "Tunnelling between branches is in the conductivity, and is left out of the shares of the heat and of the medians. Tunnelling isn't calculated again for any figure in grains, with one isotope or without four-phonon scattering.", "The grains' walls are taken to scatter every phonon.", "Wavevectors q are in the reciprocal axes of the conventional cell.", "The remaining notes are on the crystal's structure and ground state.", "In a wide-gap oxide of Ti, V, Nb, Ta, Mo or W, the gap in r²SCAN is typically 0 to 15% below the measured edge of absorption, by our tests."], "structure": {"cell": {"a": 4.859, "b": 5.797, "c": 5.153, "beta": 91.02}, "sites": [["In", "2e", 0, 0.1812, 0.25], ["Nb", "2f", 0.5, 0.6783, 0.25], ["O", "4g", 0.2404, 0.1188, 0.5985], ["O", "4g", 0.2851, 0.3974, 0.0615]], "relaxed_in": "r²SCAN", "starting_structure": "a measured one from the Crystallography Open Database"}, "values": {"conductivity_W_per_m_K": 9.8, "conductivity_by_axis_W_per_m_K": {"a": 10, "b": 6.8, "c": 12}, "isotopically_pure_conductivity_W_per_m_K": 9.8, "conductivity_in_100_nm_grains_W_per_m_K": 6.3, "lattice_thermal_diffusivity_mm2_per_s": 3.7, "isochoric_heat_capacity_MJ_per_m3_K": 2.61, "heat_carriers": {"median_free_path_nm": 38, "median_speed_km_per_s": 3.1, "median_lifetime_ps": 11, "percent_of_heat_capacity_that_carries_half_the_heat": 1.1}, "frequency_below_which_heat_is_carried_cm-1": {"50%": 74, "90%": 210}, "percent_of_heat_by_frequency_cm-1": {"0 to 50": 28, "50 to 100": 38, "100 to 150": 15, "150 to 200": 8, "200 to 250": 3, "250 to 300": 2, "300 to 350": 1, "over 350": 4}, "percent_of_heat_by_branch": {"1": 22, "2": 27, "3": 23, "4": 3, "5": 4, "6": 3, "7 to 36": 18}, "modes_that_carry_the_most_heat": [{"branch": 3, "at": "q = (1/9, 0, 0)", "equivalent_wavevectors": 2, "frequency_cm-1": 50, "speed_km_per_s": 6.5, "lifetime_ps": 44, "percent_of_heat": 3.1}, {"branch": 3, "at": "q = (0, 0, 1/9)", "equivalent_wavevectors": 2, "frequency_cm-1": 49, "speed_km_per_s": 6.6, "lifetime_ps": 45, "percent_of_heat": 3.1}, {"branch": 2, "at": "q = (0, 0, 1/9)", "equivalent_wavevectors": 2, "frequency_cm-1": 28, "speed_km_per_s": 3.9, "lifetime_ps": 110, "percent_of_heat": 2.6}, {"branch": 3, "at": "q = (0, 1/9, 0)", "equivalent_wavevectors": 2, "frequency_cm-1": 40, "speed_km_per_s": 6.2, "lifetime_ps": 49, "percent_of_heat": 2.5}, {"branch": 2, "at": "q = (1/9, 0, 0)", "equivalent_wavevectors": 2, "frequency_cm-1": 29, "speed_km_per_s": 3.8, "lifetime_ps": 92, "percent_of_heat": 2.3}, {"branch": 1, "at": "q = (1/9, 1/9, 0)", "equivalent_wavevectors": 4, "frequency_cm-1": 30, "speed_km_per_s": 2.9, "lifetime_ps": 94, "percent_of_heat": 2.0}, {"branch": 2, "at": "q = (1/9, 1/9, 0)", "equivalent_wavevectors": 4, "frequency_cm-1": 36, "speed_km_per_s": 3.9, "lifetime_ps": 49, "percent_of_heat": 1.9}, {"branch": 3, "at": "q = (0, 1/9, 1/9)", "equivalent_wavevectors": 4, "frequency_cm-1": 61, "speed_km_per_s": 6.0, "lifetime_ps": 20, "percent_of_heat": 1.8}], "heat_capacity_weighted_anharmonic_linewidth_percent_of_frequency": 1.7, "cubic_forces_at_classical_thermal_displacements_percent_of_harmonic": 15, "four_phonon_percent_of_heat_carrying_phonons_scattering": 4, "tunnelling_percent_of_conductivity": 4}, "ground_state": {"method": "r²SCAN", "program": "dft", "energy_above_hull_meV_per_atom": 0, "magnetic_order": "none"}, "notes_on_the_results": {"notes": ["The conductivity would be 4% higher without four-phonon scattering, and unchanged in the relaxation-time approximation.", "Our own correction for the longest sound waves, which phono3py's mesh samples poorly, gives 13% of the conductivity.", "A separate calculation of its harmonic spectrum, by frozen waves, found no imaginary mode at its own wavevectors."]}, "run_times": {"this_property": ["Drawing of randomly displaced supercells: 1 s on 4 vCPUs (Intel Xeon).", "r²SCAN single point, 36 runs: from 9 s (60 atoms, 2×2×2 k-mesh) to 48 s (60 atoms, 12 k-points) on 16 vCPUs, summing to 14 min.", "r²SCAN single point, 86 runs: from 8 s (36 atoms, 2×2×2 k-mesh) to 85 s (60 atoms, 6 k-points) on 4 vCPUs, summing to 33 min.", "r²SCAN DFPT permittivity and Born charges with their ground state (12 atoms, 72 k-points, 288-point k-mesh for the field's response in a reduced basis): 2.0 min on 16 vCPUs (AMD EPYC).", "phono3py and FourPhonon, phonon Boltzmann transport with three-phonon scattering and randomly sampled four-phonon processes, after a fit of force constants to given forces (12 atoms, 729 three-phonon q-points): 7.6 min on 16 vCPUs (AMD EPYC).", "Together these used 8.5 vCPU-hours."]}}